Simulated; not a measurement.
{"formula": "KPbSCl", "space_group": "R3m", "property": "spin–orbit splittings at the band edges", "method": {"name": "r²SCAN with spin–orbit coupling", "program": "dft", "known_error": "In our tests on 11 semiconductors with no atom heavier than tellurium, r²SCAN's split-off energies were typically 5% under the measured ones (in Carrier and Wei, arXiv:cond-mat/0403409), while its gaps are usually too narrow, and its spin splittings have had only one test against measurement (Sakano et al., arXiv:1205.3005)."}, "notes": ["The bands, and so the gap, were made self-consistent with spin–orbit coupling, with no atom moved.", "Coordinates of k are in the reciprocal axes of the conventional cell.", "The remaining notes are on the crystal's structure and ground state.", "Without spin–orbit coupling, the gap in r²SCAN+rVV10 of a halide of Tl or Pb is typically about 10% too narrow.", "With spin–orbit coupling a gap in r²SCAN+rVV10 is usually too narrow, so it needn't be nearer the real one than the gap without."], "values": {"r²SCAN_gap_without_the_coupling_eV": 2.66, "r²SCAN_gap_with_the_coupling_eV": 2.27, "valence_top_at": "near k = (0.07, 0.08, 1.49)", "conduction_bottom_at": "near k = (0.01, 0.02, 1.49)", "valence_spin_splitting_meV": 22, "conduction_spin_splitting_meV": 72, "conduction_spin_splitting_coefficient_α_eV_Å": 0.87}, "structure": {"cell": {"a": 4.22, "c": 22.388}, "sites": [["K", "3a", 0, 0, 0], ["Pb", "3a", 0, 0, 0.4899], ["S", "3a", 0, 0, 0.7589], ["Cl", "3a", 0, 0, 0.2502]], "relaxed_in": "r²SCAN+rVV10", "starting_structure": "a calculated one from the Alexandria database"}, "ground_state": {"method": "r²SCAN+rVV10", "program": "dft", "energy_above_hull_meV_per_atom": 76, "magnetic_order": "none"}, "notes_on_the_results": {"notes": ["Without the coupling, neither edge is a threefold level that lies clear of the other bands, so no split-off energy is given.", "Spins at the valence edge: the band's two branches lie 22 meV apart. The edge is a valley away from the k-points at which time reversal makes them meet, so it has no linear coefficient. Of such points the band comes nearest to the edge at the zone-boundary point k = (0, 0, 1.5), 141 meV lower, near which its branches part by 2αk, with α of 0.17 eV Å across [0 0 1] and next to nothing along it.", "Spins at the conduction edge: the band's two branches lie 72 meV apart. The edge lies 0.042 Å⁻¹ from the zone-boundary point k = (0, 0, 1.5), where time reversal makes them meet, and 19 meV lower than the band there. Near that point they part by 2αk, with a linear coefficient α of 0.87 eV Å across [0 0 1] and next to nothing along it. The spins circle round the point at right angles to k, in Rashba's pattern. Their component along any one axis makes up at most 50% of their squared length, with each direction of k weighted by its splitting squared. Rashba's pattern makes up 100% of the spins' squared length, with the same weights."]}, "run_times": {"this_property": ["r²SCAN single point, 2 runs (4 atoms): 4 s (100 k-points) and 8 s (392 k-points) on 4 vCPUs (Intel Xeon).", "r²SCAN single point with band energies, 3 runs (4 atoms, 100 k-points): from 5 s (bands at 7 k-points) to 9 s (bands at 69 k-points) on 4 vCPUs (Intel Xeon), summing to 22 s.", "r²SCAN+SOC single point with band energies (4 atoms, 100 k-points, with a search for the band edges over many further k-points): 14 s on 16 vCPUs (Intel Xeon).", "Together these used 6.0 vCPU-minutes."]}}